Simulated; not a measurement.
{"formula": "Cs3CdBr5", "space_group": "I4/mcm", "property": "Seebeck coefficient against doping and temperature", "of": {"carriers": "electrons"}, "method": {"name": "Boltzmann equation at a constant relaxation time, on HSE06's bands with spin–orbit coupling, as our own script fitted them to its levels and r²SCAN's", "program": "The DFT code and BoltzTraP2 26.3.1", "known_error": "In our only tests with gaps over 1 eV in r²SCAN, on three oxides and TiCoSb, whose gaps reach 2.2 eV, it fell short of all 14 measured coefficients, typically by a third. Our checks add no k-points between the lines that a note describes, so a value can occasionally be off by several times what they show, above all where many bands cross near an edge, as in a supercell."}, "notes": ["Each mass is that of one parabolic band with as many electrons and the same conductivity or Seebeck coefficient.", "The values without an axis are for grains of all orientations side by side.", "While one sign of carrier conducts, the coefficient depends on how the relaxation time changes with energy, and not on its length. The second set of values has scattering in proportion to the density of states, which in doped crystals missed measurements by more, nearly always falling short, and sometimes had the wrong sign.", "The highest power factor is sought among the dopings of 10¹⁷ to 10²¹ per cm³ that give the coefficient the carriers' own sign, and leave the Fermi level within 0.5 eV of the gap.", "Doping only moves the Fermi level in the static crystal's bands, which is crude at 10²¹ per cm³. Phonon drag and polarons are left out, and whether the crystal can be so doped or so heated isn't calculated.", "The remaining notes are on the crystal's structure and ground state.", "The gap of a halide in r²SCAN+rVV10 is typically 25 to 35% too narrow, by our tests."], "caution": "Some of these results are doubtful; see the notes after them.", "structure": {"cell": {"a": 9.419, "c": 15.826}, "sites": [["Cs", "4a", 0, 0, 0.25], ["Cs", "8h", 0.1526, 0.6526, 0], ["Cd", "4b", 0, 0.5, 0.25], ["Br", "4c", 0, 0, 0], ["Br", "16l", 0.155, 0.655, 0.3489]], "relaxed_in": "r²SCAN+rVV10", "starting_structure": "a measured one from the Crystallography Open Database"}, "values": {"net_doping_per_cm3": [1e+18, 1e+19, 1e+20, 1e+21], "seebeck_coefficient_microvolt_per_K": {"300 K": [-392, -202, -63, null], "600 K": [-483, -288, -117, null], "900 K": [-537, -340, -158, -22]}, "seebeck_coefficient_with_scattering_by_density_of_states_microvolt_per_K": {"300 K": [-344, -158, -33, null], "600 K": [-429, -235, -69, null], "900 K": [-478, -282, -101, 41]}, "seebeck_coefficient_by_axis_microvolt_per_K": {"a": {"300 K": [-392, -202, -63, null], "600 K": [-482, -287, -117, null], "900 K": [-537, -340, -158, -28]}, "c": {"300 K": [-392, -202, -64, null], "600 K": [-483, -288, -117, null], "900 K": [-536, -340, -156, -10]}}, "conductivity_over_relaxation_time_1e18_per_ohm_m_s": {"300 K": [0.06, 0.59, 5.3, null], "600 K": [0.055, 0.55, 5.0, null], "900 K": [0.05, 0.49, 4.5, 21]}, "conductivity_over_relaxation_time_by_axis_1e18_per_ohm_m_s": {"a": {"300 K": [0.057, 0.57, 5.0, null], "600 K": [0.053, 0.52, 4.7, null], "900 K": [0.048, 0.47, 4.3, 21]}, "c": {"300 K": [0.065, 0.64, 5.7, null], "600 K": [0.06, 0.59, 5.4, null], "900 K": [0.054, 0.54, 4.9, 21]}}, "fermi_level_above_the_conduction_band_bottom_eV": {"300 K": [-0.05, 0.02, 0.16, null], "600 K": [-0.16, -0.04, 0.14, null], "900 K": [-0.3, -0.11, 0.11, 0.5]}, "conductivity_mass_in_electron_masses": {"300 K": [0.47, 0.48, 0.54, null], "600 K": [0.51, 0.52, 0.57, null], "900 K": [0.57, 0.57, 0.63, 1.4]}, "seebeck_mass_in_electron_masses": {"300 K": [0.45, 0.45, 0.47, null], "600 K": [0.46, 0.46, 0.47, null], "900 K": [0.47, 0.47, 0.47, 0.25]}, "highest_power_factor_over_relaxation_time_1e10_W_per_m_K2_s": {"300 K": 2.7, "600 K": 7.0, "900 K": 11}, "doping_at_that_power_factor_per_cm3": {"300 K": 3e+19, "600 K": 7e+19, "900 K": 1e+20}, "seebeck_coefficient_at_that_power_factor_microvolt_per_K": {"300 K": -136, "600 K": -144, "900 K": -158}, "gap_of_these_bands_eV": 4.21}, "ground_state": {"method": "r²SCAN+rVV10", "program": "dft", "energy_above_hull_meV_per_atom": 12, "magnetic_order": "none"}, "notes_on_the_results": {"notes": ["The bands are r²SCAN's, corrected by a fit to HSE06's own levels at 34 k-points. Near the edges the fit misses a point that is left out of it by about 1 meV, on average.", "The bands have a gap of 4.21 eV, against a gap of 3.58 eV in r²SCAN with spin–orbit coupling.", "Within 0.3 eV of their bottom, the conduction bands have minima at Γ (one valley).", "The sums count the calculated bands' states within 1.2 eV of the band edges, with BoltzTraP2's limit on the Fermi function's argument (fd._FD_XMAX) set to 60. For the second set, our script finds the mean squared velocity at each energy in bins of 0.005 meV, on up to eight randomly shifted k-meshes.", "BoltzTraP2 interpolated the bands from 559 k-points that symmetry leaves distinct, and misses further points near the edges by about 1 meV. The crystal's lattice planes lie up to 8.1 Å apart, so each k-point near a band edge was put on a line of 16 across the zone, at right angles to those planes. As a check, the sums were repeated with lines of half as many, with other random shifts. That changes the given tables of Seebeck coefficients and conductivities by 2% or less, with a coefficient's size taken as at least 86 μV/K and at most 500.", "A null Seebeck coefficient at one doping is where the Fermi level would lie over 0.5 eV beyond the gap, which wasn't calculated."]}, "run_times": {"this_property": ["r²SCAN single point, 2 runs (18 atoms): 13 s (16 k-points) and 20 s (75 k-points) on 4 vCPUs (AMD EPYC).", "r²SCAN single point with band energies, 2 runs (18 atoms, 16 k-points): 9 s (bands at 17 k-points) and 11 s (bands at 31 k-points) on 16 vCPUs (AMD EPYC).", "r²SCAN+SOC single point with band energies, 4 runs (18 atoms, 16 k-points): from 20 s (bands at 12 k-points) to 66 s (bands at 40 k-points) on 16 vCPUs (Intel Xeon), summing to 2.6 min.", "Gaussian-process model of a hybrid's correction to the bands, 3 runs: 1 to 2 s each on 4 vCPUs (AMD EPYC), summing to 4 s.", "HSE06+SOC single point with band energies, 3 runs (18 atoms, 2×2×2 k-mesh, light settings): from 2.2 min to 3.3 min (both of those: bands at 9 k-points) on 32 vCPUs (Intel Xeon), summing to 8.8 min.", "r²SCAN+SOC single point with band energies, 6 runs (18 atoms, 16 k-points): from 2.9 min (bands at 87 k-points) to 10 min (bands at 86 k-points) on 16 vCPUs (Intel Xeon), summing to 33 min.", "BoltzTraP2, band interpolation and Boltzmann transport, 2 runs (18 atoms, 15 bands): 12 s (267 irreducible k-points) and 17 s (559 irreducible k-points) on 4 vCPUs (AMD EPYC).", "BoltzTraP2, band interpolation and search for valleys (18 atoms, 15 bands, 44 irreducible k-points): 2 s on 4 vCPUs (AMD EPYC).", "Together these used 14 vCPU-hours."]}}